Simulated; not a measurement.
{"material": "amorphous Ge₄₂Te₅₈", "family": "infrared chalcogenide glasses", "design": {"base": "Te", "second": "Ge", "second_percent": 42, "third": null, "third_percent": 0, "fourth": null, "fourth_percent": 0}, "nominal_atomic_percent": {"Ge": 42.0, "Te": 58.0}, "method": "A learned potential (a NEP) cooled 6 melts of about 100 atoms (starting temperature 1200 K) at 0.7 to 6.3 K/ps, under 0.3 GPa, and another, PET-MAD, annealed them. r²SCAN+rVV10 then relaxed each glass's atoms and volume at 0 K. The melts were cooled under a load, which was chosen to bring six trial glasses near their measured densities. So fast a quench leaves more disorder than a real glass has, and the composition may really crystallise or unmix. VASP then calculated the cells in r²SCAN+rVV10 at one k-point, without spin. A learned potential proposes how the ions follow a strain or a field, and directions in which it slides are pinned. That can leave one cell's modulus a fifth too high. The moduli are Voigt's averages, an upper bound. Neighbours are counted within 0.4 Å of the sum of their covalent radii but not across four-membered rings, and their means are over the atoms. The mean bond length averages each kind of bond's median. The formation energy is from the elements' crystals and molecules, with no correction. The electrons' responses are plain r²SCAN's. The spectrum is of independent electrons on a finer mesh, with the empty bands raised by HSE06's shift. Tauc's line is fitted where α is 100,000 to 400,000 per cm. The index is at 1550 nm, from that spectrum alone. The index leaves out the defects' absorption, below the Tauc gap or under 0.25 eV in r²SCAN. A nearly gapless cell's index can be a fifth from the others'.", "check_against_measurements": {"summary": "Against measurements on chalcogenide films and glasses, this method's mean error, and its root-mean-square error in a change, were: density 3% low and 4% (32 cases, and 1 with no value); Young's modulus 14% low and 20% (32 cases); index 7% high and 11% (18 cases); dielectric constant κ 4% high and 24% (8 cases, and 2 with no value); Tauc gap 22% low and 29% (27 cases). Over amorphous materials of all sorts, they were 1% high and 2% for 50 bond lengths, and 1% high and 13% for 53 coordination numbers. Between like materials the Tauc gap did no better than predicting no change. There were too few cases to judge dielectric constant κ. No formation energy or thermal conductivity was compared.", "properties": {"density": {"bar": "met", "least_change_taken_as_resolved": "10%"}, "Young's modulus": {"bar": "missed, with an error in a change of 20%, against a bar of 13% and 44% for predicting no change", "least_change_taken_as_resolved": "22%"}, "refractive index": {"bar": "missed, with an error in a change of 11%, against a bar of 3.5% and 22% for predicting no change", "least_change_taken_as_resolved": "13%"}, "mean bond length": {"bar": "missed, with an error in a change of 2.7% among films, against a bar of 2% and 22% for predicting no change", "least_change_taken_as_resolved": "4%"}, "mean coordination number": {"bar": "missed, with an error in a change of 13% (15% among films), against a bar of 10% and 69% for predicting no change", "least_change_taken_as_resolved": "17%"}}, "failed": {"Tauc gap, between like materials": "an error in a change of 29%, against a bar of 9% and 24% for predicting no change"}}, "density_g_per_cm3": {"mean": 5.574, "standard_error": 0.053, "cells": 6}, "youngs_modulus_gpa": {"mean": 28.922, "standard_error": 1.117, "cells": 6}, "refractive_index": {"mean": 4.822, "standard_error": 0.199, "cells": 4}, "mean_coordination": {"mean": 2.82, "standard_error": 0.021, "cells": 6}, "mean_bond_length_angstrom": {"mean": 2.712, "standard_error": 0.02, "cells": 6}, "formation_energy_ev_per_atom": {"mean": 0.054, "standard_error": 0.005, "cells": 6}, "neighbours": {"Ge": {"Ge": {"number": 0.444, "median_distance_angstrom": 2.541}, "Te": {"number": 2.996, "median_distance_angstrom": 2.716}}, "Te": {"Ge": {"number": 2.17, "median_distance_angstrom": 2.716}, "Te": {"number": 0.201, "median_distance_angstrom": 2.889}}}, "notes_on_the_results": {"remarks": ["3 of the 6 melts showed Bragg peaks at first, and ended amorphous only when cooled again, faster.", "Cell 2 gave no response to a field. Its gap in r²SCAN is under 0.25 eV, which is too narrow for a finite field.", "Cell 3 gave no response to a field. Its gap in r²SCAN is under 0.25 eV, which is too narrow for a finite field.", "Cell 4 gave no response to a field. Its gap in r²SCAN is under 0.25 eV, which is too narrow for a finite field.", "HSE06's highest filled and lowest empty levels at Γ, which may be a defect's, lie 0.72, 0.34, 0.34, 0.22 eV apart in the cells. It puts the six levels on each side of the gap 0.24 eV further apart, on average, than r²SCAN does.", "No Tauc gap is given, since the fitted line ends below the cells' lowest transitions.", "The cells' own indices are 4.423, 4.804, 4.939, 5.294, and those cells' mean density is 5.584 g/cm³.", "These cells' mean spectrum absorbs at the index's wavelength (α is about 100,000 cm⁻¹), so that figure is the real part."]}, "run_times": ["melt and quench on a learned NEP in LAMMPS, and an anneal on PET-MAD-S 1.6, 6 runs (100 atoms): 656 to 902 s each on 4 vCPUs (Intel Xeon).", "r²SCAN+rVV10 relaxation in VASP, 6 runs (100 atoms): 395 to 958 s each on 16 vCPUs (AMD EPYC, Intel Xeon).", "r²SCAN response to a field in VASP (100 atoms): 2,610 s on 16 vCPUs (AMD EPYC).", "r²SCAN+rVV10 force constants in VASP (100 atoms): 658 s on 16 vCPUs (Intel Xeon).", "r²SCAN+rVV10 elastic constants in VASP, 6 runs (100 atoms): 773 to 1,177 s each on 16 vCPUs (AMD EPYC, Intel Xeon).", "HSE06 levels in VASP, 4 runs (100 atoms): 123 to 243 s each on 16 vCPUs (AMD EPYC, Intel Xeon).", "r²SCAN optical spectrum in VASP, 4 runs (100 atoms): 327 to 457 s each on 16 vCPUs (AMD EPYC, Intel Xeon).", "r²SCAN response to a field in VASP, with no result, 3 runs: 69 to 143 s each on 16 vCPUs (AMD EPYC, Intel Xeon)."]}